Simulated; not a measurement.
{"material": "amorphous Al₀.₇B₀.₃O₀.₉₁N₀.₃₉ on GaN", "family": "amorphous insulators on GaN and silicon carbide", "design": {"channel": "GaN", "host": "Al", "guest": "B", "share": 0.3, "nitrogen": 0.3}, "what": "one cell of amorphous Al₀.₇B₀.₃O₀.₉₁N₀.₃₉", "formula": "Al39B17N22O51", "method": "Quenched from the melt with the learned potential PET-MAD, which also gave the vibrations, and relaxed with its cell in r²SCAN (our DFT code). The gap with vibrations is from one snapshot, so its difference from the gap at rest is noisy. A gap is at Γ. It passes over one filled level for every 20 anions, and up to as many empty ones that are spread over fewer than ten atoms. The optical permittivity is from r²SCAN in VASP.", "check_against_measurements": {"summary": "Barriers for holes were compared with 18 photoemission values from three groups, mostly of simple oxides on GaN. A change of insulator within one group's values was 0.63 eV off, against 1.03 eV for predicting no change, but among the metal oxides alone it was hardly better than predicting no change. Barriers for electrons failed the same check (1.6 eV off, no better than no change), and oxynitrides, the interface's own dipole and the other properties are unchecked.", "properties": {"barrier for holes": {"bar": "missed, with an error in a change of 0.63 eV, where 0.5 was allowed and predicting no change gives 1.03", "least_change_taken_as_resolved": "0.65 eV"}}, "failed": {"barrier for electrons": "an error in a change of 1.63 eV, against a bar of 0.50 and 1.60 for predicting no change"}}, "known_limit": "Against 12 measured cases on GaN and SiC, ten of this method's conduction edges were within about 0.8 eV, as often high as low. MgO's was about 3 eV too low, and that of an oxide of Al and Ti 1.5 eV too high. So a change in the barrier for electrons between insulators was no better than predicting none.", "caveats": ["By our own rule, a cell is partly crystallised if its cations' strongest Bragg peak is over half a perfect crystal's. Glassy ones have 0.15 to 0.4 of it, and some lie between.", "The hybrid's gaps of these glasses can miss those of real films by about 2 eV either way. Silica's is 9.9 eV against a measured 8.9 (Afanas'ev and Stesmans, 2000), and MgO's barriers on GaN are 2.3 eV for holes and 0.1 for electrons, against a measured 1.2 and 2.8 (Supardan and colleagues, 2019)."], "quench_ps": 14.1, "partly_crystallised": false, "density_g_cm3": 2.514, "optical_permittivity_zz": 2.788, "gap_ev": {"r2scan": 3.782, "hse06": 4.692, "dielectric_dependent_pbe0": 6.381, "dielectric_dependent_pbe0_with_vibrations": 6.225}, "cations": {"Al": {"anions_around": 4.231, "median_bond_angstrom": 1.833}, "B": {"anions_around": 2.824, "median_bond_angstrom": 1.397}}, "largest_force_left_ev_angstrom": 0.017, "structure_from_learned_potential": {"lattice_angstrom": [[11.601, 0.0, 0.0], [0.0, 11.601, 0.0], [0.0, 0.0, 11.601]], "sites_fractional": [["O", 0.3525, 0.3098, 0.3093], ["O", 0.1712, 0.4878, 0.2475], ["O", 0.056, 0.8595, 0.3852], ["O", 0.7112, 0.02, 0.0397], ["Al", 0.6793, 0.4989, 0.2086], ["O", 0.0277, 0.056, 0.7958], ["O", 0.7584, 0.5977, 0.2893], ["B", 0.4171, 0.1085, 0.7269], ["O", 0.4377, 0.6868, 0.0524], ["Al", 0.3309, 0.3021, 0.682], ["B", 0.2657, 0.2326, 0.2772], ["B", 0.8684, 0.5921, 0.3253], ["B", 0.0845, 0.5465, 0.2965], ["Al", 0.0174, 0.7289, 0.4504], ["Al", 0.1603, 0.869, 0.6259], ["Al", 0.4912, 0.5939, 0.3894], ["N", 0.9657, 0.4166, 0.6065], ["O", 0.674, 0.2718, 0.7164], ["Al", 0.4891, 0.3948, 0.27], ["Al", 0.5053, 0.0152, 0.1243], ["O", 0.8617, 0.9357, 0.2246], ["O", 0.6065, 0.6587, 0.9033], ["O", 0.6436, 0.3652, 0.2879], ["N", 0.2104, 0.238, 0.1575], ["Al", 0.6289, 0.1511, 0.6169], ["Al", 0.7305, 0.8783, 0.1993], ["O", 0.2979, 0.8267, 0.5709], ["B", 0.9344, 0.4555, 0.1657], ["O", 0.0901, 0.2734, 0.8863], ["O", 0.766, 0.087, 0.8627], ["N", 0.6015, 0.5396, 0.7269], ["Al", 0.269, 0.9082, 0.905], ["O", 0.8189, 0.4514, 0.1376], ["O", 0.5303, 0.5474, 0.2443], ["B", 0.9326, 0.2105, 0.3838], ["Al", 0.1726, 0.1597, 0.5055], ["O", 0.9619, 0.177, 0.2771], ["N", 0.5212, 0.0689, 0.6997], ["N", 0.7721, 0.5261, 0.8696], ["O", 0.6019, 0.2576, 0.5147], ["Al", 0.967, 0.9693, 0.1334], ["Al", 0.7816, 0.2308, 0.8082], ["O", 0.4684, 0.4429, 0.421], ["O", 0.1213, 0.6274, 0.3845], ["N", 0.5942, 0.6541, 0.4898], ["O", 0.3523, 0.0408, 0.1458], ["Al", 0.1015, 0.1433, 0.238], ["O", 0.3926, 0.6387, 0.7013], ["Al", 0.7639, 0.4345, 0.994], ["N", 0.8814, 0.6451, 0.4398], ["N", 0.2854, 0.4026, 0.7934], ["O", 0.893, 0.1827, 0.7061], ["Al", 0.9778, 0.2733, 0.9988], ["O", 0.4964, 0.878, 0.0483], ["Al", 0.8527, 0.525, 0.552], ["O", 0.8932, 0.974, 0.6719], ["O", 0.6796, 0.8296, 0.3434], ["Al", 0.4273, 0.5018, 0.76], ["O", 0.595, 0.9658, 0.2377], ["N", 0.9604, 0.1158, 0.0433], ["Al", 0.2773, 0.1391, 0.0486], ["Al", 0.164, 0.1562, 0.7999], ["B", 0.7901, 0.9519, 0.5979], ["O", 0.3849, 0.2338, 0.9835], ["N", 0.3171, 0.1567, 0.747], ["O", 0.1171, 0.1991, 0.6548], ["Al", 0.5459, 0.6637, 0.636], ["Al", 0.6227, 0.7967, 0.9778], ["O", 0.0126, 0.1959, 0.4753], ["N", 0.7867, 0.8337, 0.5725], ["Al", 0.363, 0.7901, 0.7098], ["B", 0.401, 0.7972, 0.0536], ["O", 0.7242, 0.0442, 0.5754], ["B", 0.1492, 0.9223, 0.4086], ["N", 0.0316, 0.5059, 0.8069], ["B", 0.4702, 0.2493, 0.0735], ["B", 0.705, 0.9973, 0.9195], ["O", 0.5179, 0.8098, 0.6686], ["Al", 0.2486, 0.9269, 0.1792], ["Al", 0.3533, 0.813, 0.4268], ["Al", 0.3506, 0.3811, 0.9431], ["N", 0.0102, 0.3885, 0.0981], ["O", 0.4797, 0.8818, 0.3887], ["O", 0.7292, 0.4378, 0.5299], ["N", 0.8172, 0.2867, 0.9529], ["B", 0.0074, 0.462, 0.7037], ["O", 0.4551, 0.483, 0.9135], ["O", 0.4605, 0.3541, 0.1214], ["Al", 0.8068, 0.136, 0.0138], ["Al", 0.8982, 0.7757, 0.6695], ["O", 0.2505, 0.9035, 0.3412], ["Al", 0.0479, 0.0253, 0.9444], ["Al", 0.1484, 0.4199, 0.8687], ["O", 0.1116, 0.9982, 0.1821], ["N", 0.9638, 0.5339, 0.2644], ["O", 0.4611, 0.3821, 0.6604], ["B", 0.2485, 0.5923, 0.4184], ["N", 0.2839, 0.8388, 0.0519], ["B", 0.9333, 0.0681, 0.7254], ["N", 0.2072, 0.159, 0.3526], ["O", 0.7088, 0.7772, 0.095], ["N", 0.6539, 0.9044, 0.8676], ["O", 0.2417, 0.4902, 0.4725], ["O", 0.6345, 0.4846, 0.0608], ["O", 0.5394, 0.1608, 0.0984], ["N", 0.9211, 0.7549, 0.8291], ["O", 0.2245, 0.4379, 0.005], ["Al", 0.9852, 0.2616, 0.608], ["Al", 0.7006, 0.3256, 0.4228], ["Al", 0.8968, 0.5982, 0.8165], ["O", 0.8334, 0.2605, 0.4149], ["Al", 0.1604, 0.3907, 0.1339], ["N", 0.3434, 0.6622, 0.3922], ["N", 0.9937, 0.8878, 0.9981], ["O", 0.8646, 0.6217, 0.667], ["O", 0.1543, 0.989, 0.5142], ["O", 0.2068, 0.8498, 0.7692], ["N", 0.2026, 0.0568, 0.9339], ["O", 0.0412, 0.7766, 0.5967], ["O", 0.403, 0.889, 0.8286], ["Al", 0.7249, 0.7356, 0.46], ["Al", 0.5253, 0.5746, 0.0104], ["O", 0.2879, 0.2693, 0.54], ["B", 0.5778, 0.892, 0.3325], ["Al", 0.3366, 0.3781, 0.4487], ["B", 0.6649, 0.5739, 0.8285], ["Al", 0.616, 0.397, 0.6354], ["Al", 0.5419, 0.9239, 0.7632], ["B", 0.9547, 0.818, 0.9171]]}, "structure_after_r2scan": {"lattice_angstrom": [[11.76, 0.068, 0.085], [0.068, 11.332, -0.105], [0.085, -0.105, 11.7]], "sites_fractional": [["O", 0.355, 0.3071, 0.3055], ["O", 0.1704, 0.4932, 0.2429], ["O", 0.0536, 0.864, 0.3856], ["O", 0.7311, 0.0108, 0.0447], ["Al", 0.6813, 0.501, 0.2118], ["O", 0.03, 0.0496, 0.7953], ["O", 0.759, 0.5996, 0.2964], ["B", 0.4178, 0.1103, 0.732], ["O", 0.4221, 0.6676, 0.059], ["Al", 0.3317, 0.3037, 0.6784], ["B", 0.2643, 0.2349, 0.2751], ["B", 0.8695, 0.5935, 0.3278], ["B", 0.0838, 0.5514, 0.2945], ["Al", 0.0147, 0.733, 0.4521], ["Al", 0.1641, 0.868, 0.6251], ["Al", 0.4891, 0.5932, 0.3923], ["N", 0.9654, 0.4165, 0.6061], ["O", 0.6771, 0.2748, 0.7202], ["Al", 0.4959, 0.3886, 0.2724], ["Al", 0.4944, 0.0049, 0.1227], ["O", 0.8635, 0.9337, 0.2242], ["O", 0.597, 0.6551, 0.9086], ["O", 0.6503, 0.3622, 0.2914], ["N", 0.208, 0.2414, 0.1572], ["Al", 0.6292, 0.1534, 0.623], ["Al", 0.7314, 0.8847, 0.1941], ["O", 0.3028, 0.8299, 0.5698], ["B", 0.9359, 0.4635, 0.1618], ["O", 0.091, 0.2767, 0.8828], ["O", 0.7642, 0.0863, 0.8678], ["N", 0.6016, 0.5416, 0.7271], ["Al", 0.2676, 0.9054, 0.9056], ["O", 0.8211, 0.4595, 0.136], ["O", 0.5334, 0.545, 0.2494], ["B", 0.9333, 0.2081, 0.3875], ["Al", 0.1732, 0.16, 0.5041], ["O", 0.9631, 0.1833, 0.2783], ["N", 0.5239, 0.0739, 0.7095], ["N", 0.7687, 0.5302, 0.8689], ["O", 0.6053, 0.26, 0.52], ["Al", 0.9672, 0.9716, 0.1337], ["Al", 0.7816, 0.2309, 0.8105], ["O", 0.4675, 0.4387, 0.4222], ["O", 0.1199, 0.6309, 0.3842], ["N", 0.5906, 0.6573, 0.4892], ["O", 0.3464, 0.0395, 0.1458], ["Al", 0.101, 0.1484, 0.2382], ["O", 0.3953, 0.6407, 0.7008], ["Al", 0.7655, 0.4403, 0.9949], ["N", 0.883, 0.6449, 0.4418], ["N", 0.2832, 0.4094, 0.7881], ["O", 0.8959, 0.1806, 0.7113], ["Al", 0.9789, 0.2776, 0.9946], ["O", 0.4896, 0.8615, 0.0524], ["Al", 0.8541, 0.5266, 0.5532], ["O", 0.8923, 0.9687, 0.6752], ["O", 0.6791, 0.8349, 0.3411], ["Al", 0.4305, 0.5028, 0.7602], ["O", 0.5907, 0.9664, 0.2316], ["N", 0.9629, 0.1188, 0.0419], ["Al", 0.2749, 0.1397, 0.0478], ["Al", 0.1644, 0.1559, 0.7968], ["B", 0.7893, 0.9518, 0.5971], ["O", 0.3816, 0.2357, 0.9842], ["N", 0.3159, 0.1572, 0.7461], ["O", 0.117, 0.1981, 0.6536], ["Al", 0.5469, 0.6662, 0.6359], ["Al", 0.621, 0.7921, 0.9837], ["O", 0.0121, 0.1902, 0.4764], ["N", 0.7874, 0.8327, 0.5684], ["Al", 0.365, 0.7957, 0.7084], ["B", 0.3918, 0.7822, 0.0549], ["O", 0.7283, 0.0493, 0.5797], ["B", 0.1479, 0.9233, 0.4077], ["N", 0.0287, 0.5104, 0.8051], ["B", 0.4735, 0.2407, 0.0665], ["B", 0.7094, 0.9931, 0.9264], ["O", 0.5193, 0.8152, 0.6721], ["Al", 0.2431, 0.9235, 0.1784], ["Al", 0.3534, 0.8156, 0.4241], ["Al", 0.3454, 0.3792, 0.9312], ["N", 0.0118, 0.398, 0.0905], ["O", 0.4772, 0.8839, 0.3816], ["O", 0.7315, 0.44, 0.532], ["N", 0.8205, 0.2898, 0.9526], ["B", 0.005, 0.4659, 0.702], ["O", 0.4593, 0.4708, 0.9107], ["O", 0.4763, 0.3404, 0.1273], ["Al", 0.8116, 0.1375, 0.0135], ["Al", 0.8986, 0.7839, 0.6696], ["O", 0.2471, 0.9011, 0.3388], ["Al", 0.0506, 0.0248, 0.9442], ["Al", 0.1468, 0.427, 0.8657], ["O", 0.1094, 0.9992, 0.1824], ["N", 0.9648, 0.539, 0.2627], ["O", 0.4642, 0.379, 0.6635], ["B", 0.2462, 0.5927, 0.4145], ["N", 0.2797, 0.8334, 0.05], ["B", 0.9361, 0.0636, 0.728], ["N", 0.2041, 0.1644, 0.3512], ["O", 0.7057, 0.7723, 0.0983], ["N", 0.6496, 0.9033, 0.8771], ["O", 0.2386, 0.4884, 0.4671], ["O", 0.6362, 0.4842, 0.0645], ["O", 0.5376, 0.1418, 0.0732], ["N", 0.917, 0.7625, 0.8281], ["O", 0.2246, 0.4408, 0.9998], ["Al", 0.9844, 0.2579, 0.6095], ["Al", 0.7036, 0.3247, 0.4262], ["Al", 0.8922, 0.6029, 0.8154], ["O", 0.8332, 0.2537, 0.4226], ["Al", 0.1599, 0.3966, 0.1278], ["N", 0.3414, 0.6611, 0.3901], ["N", 0.0007, 0.8848, 0.0004], ["O", 0.8641, 0.6258, 0.6682], ["O", 0.1574, 0.9891, 0.514], ["O", 0.2117, 0.8492, 0.7663], ["N", 0.2021, 0.0578, 0.9321], ["O", 0.0427, 0.7796, 0.5971], ["O", 0.4021, 0.8925, 0.8327], ["Al", 0.7223, 0.7349, 0.4552], ["Al", 0.5213, 0.5641, 0.0128], ["O", 0.2908, 0.2667, 0.5384], ["B", 0.5762, 0.893, 0.3275], ["Al", 0.3355, 0.3751, 0.4445], ["B", 0.6613, 0.5745, 0.8294], ["Al", 0.6176, 0.3967, 0.6351], ["Al", 0.5413, 0.9263, 0.7733], ["B", 0.9562, 0.8201, 0.9177]]}, "run_times": ["r²SCAN and HSE06 on the channel's crystal in our DFT code (4 atoms): 11 s on 16 vCPUs (Intel Xeon).", "melt, quench and vibrations of the glass with PET-MAD, 6 runs (129 atoms): 2,514 to 3,375 s each on 4 vCPUs (AMD EPYC).", "r²SCAN relaxation of the glass in our DFT code, 6 runs (129 atoms): 149 to 229 s each on 16 vCPUs (AMD EPYC, Intel Xeon).", "levels of the glass in our DFT code, once with HSE06 and twice with dielectric-dependent PBE0, 6 runs (129 atoms): 177 to 288 s each on 16 vCPUs (AMD EPYC, Intel Xeon).", "melt and quench of the insulator on the channel with PET-MAD, 10 runs (314 atoms): 921 to 5,056 s each on 16 vCPUs (AMD EPYC, Intel Xeon).", "r²SCAN relaxation of the stack in our DFT code, 10 runs (404 atoms): 384 to 1,443 s each on 16 vCPUs (AMD EPYC, Intel Xeon)."]}